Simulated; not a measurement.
{"formula": "NiZrF6", "space_group": "R-3", "property": "magnetic ordering temperature, exchange couplings and magnons", "method": {"name": "r²SCAN+U (U = 2.4 eV on Ni) fit to collinear orders' energies, with a classical Monte Carlo", "program": "The DFT code and UppASD 6.0.2", "known_error": "On oxides and fluorides with a U it was mostly too low, and came within a quarter of the measured ordering temperature for 7 of 9 in our first test but only 1 of 11 in a second, where it gave 0.1 to 2 times the measured one, and it was far too high for a ferromagnetic iodide."}, "notes": ["The couplings are from the energies of collinear orders, with the relaxed crystal held. 18 runs were made, in cells of up to 32 atoms. The k-meshes have 18 to 49 points.", "The magnons are from linear spin-wave theory without anisotropy.", "The Curie–Weiss temperature is much rougher than an ordering temperature, and can have the wrong sign where couplings compete.", "A coupling's neighbours are the number of such pairs that an atom of its first site has, on average.", "With the same couplings, quantum spins S would have mean-field and Curie–Weiss temperatures (S + 1)/S times as large as these classical ones.", "With a U the couplings and magnons may still be too strong. Classical spins order too low, which can hide that in the temperature.", "The remaining notes are on the crystal's structure and ground state.", "In our tests on five chlorides and bromides, the gap in r²SCAN with a U was up to 1.5 eV too narrow. We have tested no fluoride, whose gap may be several eV too narrow.", "r²SCAN+U can choose the wrong magnetic order, or give one to a crystal that really has none."], "values": {"neel_temperature_K": 3.6, "mean_field_temperature_K": 4.8, "curie_weiss_temperature_K": -5.9, "model_keeps_the_order": true, "magnon_bandwidth_meV": 1.4, "fastest_magnon_speed_km_per_s": 0.92, "mean_spins_with_what_they_induce_μB": {"Ni": 2.0}, "chief_couplings": [{"pair": "Ni–Ni", "distance_Å": 5.34, "neighbours": 6, "spins": "67% opposed", "J_meV": -0.04}, {"pair": "Ni–Ni", "distance_Å": 5.58, "neighbours": 6, "spins": "33% opposed", "J_meV": -0.02}, {"pair": "Ni–Ni", "distance_Å": 7.73, "neighbours": 6, "spins": "opposed", "J_meV": -0.2}]}, "structure": {"cell": {"a": 5.345, "c": 13.961}, "sites": [["Ni", "3a", 0, 0, 0], ["Zr", "3b", 0, 0, 0.5], ["F", "18f", 0.0022, 0.4003, 0.7499]], "relaxed_in": "r²SCAN+U (U = 2.4 eV on Ni)", "starting_structure": "a guess, made by putting other elements into another crystal's structure, and relaxing or resizing it with learned potentials"}, "ground_state": {"method": "r²SCAN+U", "program": "dft", "energy_above_hull_meV_per_atom": 19, "magnetic_order": "antiferromagnetic"}, "notes_on_the_results": {"notes": ["They are fitted to E = −Σ J e·e over pairs of unit vectors, so a positive J favours parallel spins. There are 6 couplings, out to 9.4 Å, which take in those of longer bonds. Of the couplings, 3 are too small to tell from none, and taken as none. The fit misses the energies by 0.01 meV per spin, where those energies span 1.4 meV per spin.", "All of one atom's couplings add up to: Ni +1.24 meV. In such a sum each counts as positive where it favours this order. In the model, parallel spins lie 1.4 meV per spin above this order, with the structure held.", "In the model this order is stable against every small turn, so no spiral, canting or other order lies lower."]}, "run_times": {"this_property": ["r²SCAN+U single point, 14 runs (spin-polarised): from 9 s (16 atoms, 48 k-points) to 19 s (32 atoms, 24 k-points) on 16 vCPUs (AMD EPYC), summing to 3.3 min.", "r²SCAN+U single point, 4 runs (16 atoms, spin-polarised): from 13 s (49 k-points) to 22 s (36 k-points) on 4 vCPUs (AMD EPYC), summing to 71 s.", "UppASD, classical Heisenberg Monte Carlo temperature scan with the model's ground state and spin waves (2 spins and 18 couplings per cell, supercells of some thousands of spins): 22 s on 16 vCPUs (AMD EPYC).", "Together these used 63 vCPU-minutes."]}}